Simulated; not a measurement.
{"formula": "GaAl2N3", "space_group": "Cm", "property": "Bader charges", "method": {"name": "r²SCAN, with Bader's analysis of the density", "program": "our DFT code", "known_error": "In our tests on over 100 crystals, our DFT code's and VASP's mean charges of an element differed by 0.01 e in the median, and by about 0.3 e at most, in perchlorates, where our DFT code's match a calculation with all the electrons."}, "notes": ["Sites are numbered by element in the order of the structure's list, and are given only where an element's atoms differ by 0.05 e or more.", "A Bader charge is not an oxidation state: in a salt it's usually smaller, and in an alloy it also counts how the atoms share the space.", "Our own script averages the atoms' charges, and gives any maximum of the density on a bond between two like atoms of a non-metal or metalloid to those atoms.", "The remaining notes are on the crystal's structure and ground state.", "The gap in r²SCAN is typically 20 to 30% too narrow, by our tests."], "values": {"mean_charges_e": {"Ga": 1.65, "Al": 2.48, "N": -2.21}, "charges_of_unlike_sites_e": {"N1": -2.27, "N2": -2.27, "N3": -2.28, "N4": -2.07, "N5": -2.48, "N6": -1.87}, "mean_basin_volumes_Å3": {"Ga": 9.0, "Al": 3.8, "N": 15.9}}, "structure": {"cell": {"a": 11.475, "b": 3.131, "c": 7.414, "beta": 104.81}, "sites": [["Ga", "2a", 0, 0, 0], ["Ga", "2a", 0.3325, 0, 0.6641], ["Al", "2a", 0.0556, 0, 0.6086], ["Al", "2a", 0.3866, 0, 0.2773], ["Al", "2a", 0.6655, 0, 0.3325], ["Al", "2a", 0.7208, 0, 0.945], ["N", "2a", 0.1281, 0, 0.8691], ["N", "2a", 0.1785, 0, 0.4785], ["N", "2a", 0.4621, 0, 0.5367], ["N", "2a", 0.5144, 0, 0.1574], ["N", "2a", 0.7913, 0, 0.2067], ["N", "2a", 0.8451, 0, 0.8202]], "relaxed_in": "r²SCAN", "starting_structure": "a calculated one from the Materials Project"}, "ground_state": {"method": "r²SCAN", "program": "our DFT code", "energy_above_hull_meV_per_atom": 6, "magnetic_order": "none"}, "run_times": {"this_property": ["Our DFT code, r²SCAN single point with Bader charges (12 atoms, 375 k-points): 32 s on 4 vCPUs (AMD EPYC)."]}}